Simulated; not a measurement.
{"material": "amorphous Al₉₁Hf₉ oxide", "family": "amorphous high-κ oxides", "design": {"base": "Al", "second": "Hf", "second_percent": 9, "third": null, "third_percent": 0, "fourth": null, "fourth_percent": 0, "nitrogen": 0}, "nominal_atomic_percent": {"Al": 35.76, "Hf": 3.54, "O": 60.71}, "method": "One cell of this glass, which learned potentials quenched from the melt and DFT then relaxed. One cell's values scatter about the glass's. Springs kept the hot anions from pairing. So fast a quench leaves more disorder than a real glass has, and the composition may really crystallise or unmix. VASP then calculated the cells in r²SCAN+rVV10 at one k-point, without spin. A cell counts as relaxed if no force is over 0.15 eV/Å. A learned potential proposes how the ions follow a strain or a field, and directions in which it slides are pinned. That can leave one cell's modulus a fifth too high. The moduli are Voigt's averages, an upper bound. Neighbours are counted within 1.32 times the cation's usual distance to its three nearest anions, and their means are over the cations. The mean bond length averages each kind of bond's median. The formation energy is from the elements' crystals and molecules, whose runs had their own cutoff and k-meshes, with no correction. The electrons' responses are plain r²SCAN's. The spectrum is of independent electrons on a finer mesh, with the empty bands raised by HSE06's shift. Tauc's line is fitted where α is 30,000 to 200,000 per cm, and no gap is given where it ends well below the cells' lowest transitions. The index is at 633 nm, from ε∞ in a finite field, with that spectrum's dispersion.", "check_against_measurements": {"summary": "Against measurements on dense films and bulk glasses of oxides and oxynitrides, this method's mean error, and its root-mean-square error in a change, were: density 1% low and 5% (45 cases); Young's modulus 18% low and 21% (29 cases); index 1% high and 3% (34 cases); dielectric constant κ 3% low and 37% (76 cases); Tauc gap 13% low and 23% (31 cases, and 1 with no value). Over amorphous materials of all sorts, they were 1% high and 2% for 50 bond lengths, and 1% high and 13% for 53 coordination numbers. No formation energy or thermal conductivity was compared.", "properties": {"density": {"bar": "met", "least_change_taken_as_resolved": "12%"}, "Young's modulus": {"bar": "missed, with an error in a change of 21% (23% among films), against a bar of 11% and 64% for predicting no change", "least_change_taken_as_resolved": "26%"}, "refractive index": {"bar": "missed, with an error in a change of 4.1% among films, against a bar of 3.5% and 19% for predicting no change", "least_change_taken_as_resolved": "7%"}, "dielectric constant κ": {"bar": "missed, with an error in a change of 37% (45% among films), against a bar of 15% and 90% for predicting no change", "least_change_taken_as_resolved": "57%"}, "Tauc gap": {"bar": "missed, with an error in a change of 23%, against a bar of 9% and 39% for predicting no change", "least_change_taken_as_resolved": "26%"}, "mean bond length": {"bar": "missed, with an error in a change of 2.7% among films, against a bar of 2% and 22% for predicting no change", "least_change_taken_as_resolved": "4%"}, "mean coordination number": {"bar": "missed, with an error in a change of 13% (15% among films), against a bar of 10% and 69% for predicting no change", "least_change_taken_as_resolved": "17%"}}}, "atoms_in_the_cell": {"Al": 36, "Hf": 4, "O": 62}, "density_g_per_cm3": 3.946, "youngs_modulus_gpa": 141.697, "mean_coordination": 4.85, "mean_bond_length_angstrom": 1.856, "formation_energy_ev_per_atom": -3.259, "bulk_modulus_gpa": 93.625, "shear_modulus_gpa": 56.781, "failures": [], "structure_from_the_learned_potential": {"cubic_cell_side_angstrom": 10.383, "positions_angstrom": {"Al": [[5.22, 3.733, 4.364], [3.475, 2.325, 7.217], [9.164, 1.594, 2.703], [2.266, 4.216, 4.424], [6.245, 3.314, 7.113], [4.571, 4.911, 9.444], [4.051, 7.7, 0.933], [10.374, 5.727, 6.288], [9.63, 4.456, 4.018], [9.431, 3.329, 8.039], [0.55, 1.101, 0.312], [2.742, 7.071, 5.361], [8.294, 8.07, 6.134], [5.51, 0.644, 5.487], [0.196, 1.802, 5.114], [7.878, 1.455, 10.381], [9.714, 8.176, 8.433], [0.622, 0.897, 7.618], [3.042, 0.153, 1.119], [3.528, 5.094, 7.017], [1.957, 1.977, 2.865], [7.323, 4.132, 9.685], [7.397, 9.328, 3.534], [1.779, 8.866, 9.148], [2.316, 9.886, 6.05], [7.057, 5.547, 5.176], [1.445, 5.644, 8.633], [9.278, 9.001, 1.03], [5.259, 1.366, 9.531], [6.693, 9.16, 8.567], [4.106, 9.582, 3.489], [5.453, 8.155, 5.842], [3.43, 4.361, 1.688], [4.591, 6.502, 3.173], [3.963, 7.829, 8.124], [2.356, 2.909, 9.627]], "Hf": [[7.193, 7.008, 0.594], [5.556, 1.589, 2.287], [0.06, 9.299, 3.903], [10.002, 4.293, 0.773]], "O": [[3.707, 3.815, 0.071], [5.653, 1.947, 4.306], [2.598, 8.809, 7.477], [3.472, 8.333, 9.782], [3.707, 1.796, 8.915], [3.392, 8.951, 1.977], [6.841, 7.046, 6.018], [8.157, 8.928, 7.663], [3.407, 0.859, 2.851], [4.715, 3.501, 2.616], [4.208, 6.853, 6.489], [0.822, 1.941, 9.119], [9.277, 0.309, 0.41], [8.671, 0.154, 3.553], [3.401, 6.051, 8.718], [2.092, 3.803, 2.651], [6.062, 5.339, 10.157], [10.313, 4.835, 7.843], [1.759, 2.468, 4.644], [9.577, 5.116, 2.457], [7.528, 1.773, 1.778], [5.29, 8.91, 7.489], [9.756, 7.305, 6.81], [1.848, 8.514, 4.849], [2.295, 1.062, 6.949], [5.019, 4.326, 7.833], [8.776, 5.365, 5.25], [8.858, 2.901, 9.744], [0.294, 9.709, 8.366], [6.785, 0.39, 9.295], [3.545, 6.1, 1.617], [6.14, 7.945, 9.668], [0.7, 4.846, 4.897], [0.871, 7.293, 9.079], [1.873, 6.057, 6.664], [10.152, 2.441, 1.463], [8.735, 8.305, 4.468], [1.287, 4.542, 10.096], [4.542, 7.963, 4.256], [8.437, 5.318, 0.047], [2.145, 1.832, 0.947], [3.106, 5.844, 4.145], [6.351, 2.663, 10.04], [5.339, 1.761, 6.927], [4.702, 0.675, 0.656], [5.838, 5.458, 3.886], [9.359, 2.714, 4.111], [2.524, 3.752, 7.878], [7.686, 3.845, 7.911], [7.818, 8.523, 1.923], [8.867, 7.997, 10.032], [0.489, 0.101, 5.712], [1.63, 10.012, 0.134], [5.794, 10.079, 3.012], [5.571, 7.293, 1.823], [9.938, 2.147, 6.829], [6.536, 3.93, 5.562], [0.577, 0.827, 3.153], [3.94, 10.197, 5.243], [6.583, 9.565, 5.321], [0.187, 8.642, 2.111], [3.762, 3.848, 5.565]]}}, "structure_relaxed_by_dft": {"cubic_cell_side_angstrom": 10.405, "positions_angstrom": {"Al": [[5.227, 3.735, 4.374], [3.485, 2.333, 7.239], [9.198, 1.591, 2.704], [2.265, 4.224, 4.432], [6.259, 3.327, 7.126], [4.575, 4.927, 9.454], [4.06, 7.714, 0.936], [10.398, 5.736, 6.303], [9.644, 4.454, 4.037], [9.449, 3.333, 8.068], [0.558, 1.103, 0.319], [2.75, 7.088, 5.373], [8.311, 8.083, 6.143], [5.517, 0.646, 5.504], [0.196, 1.805, 5.141], [7.899, 1.465, 0.007], [9.732, 8.195, 8.446], [0.633, 0.9, 7.647], [3.052, 0.158, 1.125], [3.532, 5.106, 7.025], [1.963, 1.982, 2.869], [7.337, 4.152, 9.713], [7.417, 9.354, 3.541], [1.783, 8.88, 9.169], [2.324, 9.911, 6.065], [7.071, 5.553, 5.182], [1.449, 5.655, 8.649], [9.289, 9.016, 1.033], [5.274, 1.384, 9.569], [6.704, 9.193, 8.582], [4.122, 9.606, 3.496], [5.465, 8.173, 5.852], [3.447, 4.375, 1.69], [4.598, 6.517, 3.185], [3.976, 7.848, 8.142], [2.364, 2.916, 9.652]], "Hf": [[7.199, 7.031, 0.584], [5.575, 1.593, 2.295], [0.065, 9.32, 3.903], [10.024, 4.305, 0.778]], "O": [[3.713, 3.837, 0.069], [5.653, 1.946, 4.315], [2.608, 8.833, 7.496], [3.474, 8.338, 9.803], [3.724, 1.809, 8.937], [3.416, 8.979, 1.976], [6.855, 7.06, 6.014], [8.168, 8.939, 7.675], [3.418, 0.864, 2.859], [4.738, 3.513, 2.618], [4.212, 6.874, 6.504], [0.828, 1.945, 9.143], [9.3, 0.313, 0.424], [8.704, 0.148, 3.551], [3.404, 6.063, 8.724], [2.119, 3.805, 2.659], [6.07, 5.363, 10.158], [10.338, 4.836, 7.855], [1.748, 2.477, 4.645], [9.58, 5.103, 2.472], [7.555, 1.778, 1.791], [5.304, 8.93, 7.5], [9.767, 7.31, 6.828], [1.86, 8.535, 4.859], [2.298, 1.071, 6.963], [5.027, 4.336, 7.841], [8.79, 5.363, 5.274], [8.881, 2.916, 9.782], [0.297, 9.727, 8.381], [6.8, 0.4, 9.323], [3.546, 6.117, 1.633], [6.144, 7.976, 9.684], [0.697, 4.86, 4.904], [0.869, 7.308, 9.087], [1.878, 6.065, 6.678], [10.183, 2.449, 1.467], [8.753, 8.329, 4.478], [1.291, 4.548, 10.113], [4.551, 7.98, 4.267], [8.45, 5.334, 0.059], [2.155, 1.837, 0.948], [3.112, 5.852, 4.162], [6.371, 2.677, 10.085], [5.345, 1.777, 6.933], [4.712, 0.687, 0.663], [5.84, 5.468, 3.903], [9.389, 2.707, 4.125], [2.538, 3.764, 7.902], [7.7, 3.842, 7.937], [7.826, 8.542, 1.927], [8.877, 8.022, 10.046], [0.499, 0.102, 5.709], [1.645, 10.036, 0.13], [5.814, 10.107, 3.016], [5.583, 7.298, 1.826], [9.96, 2.144, 6.857], [6.549, 3.933, 5.57], [0.59, 0.815, 3.13], [3.948, 10.22, 5.252], [6.591, 9.591, 5.328], [0.174, 8.641, 2.113], [3.76, 3.851, 5.578]]}}, "run_times": ["melt and quench on the learned potential PET-MAD-S 1.6 (with VASP's single points, to correct its pressure), 6 runs (99 to 102 atoms): 2,658 to 6,826 s each on 4 vCPUs (AMD EPYC, Intel Xeon).", "r²SCAN+rVV10 relaxation in VASP, 6 runs (99 to 102 atoms): 201 to 434 s each on 16 vCPUs (AMD EPYC, Intel Xeon).", "r²SCAN response to a field in VASP, 4 runs (99 to 102 atoms): 814 to 1,072 s each on 16 vCPUs (AMD EPYC, Intel Xeon).", "r²SCAN+rVV10 force constants in VASP, 4 runs (99 to 102 atoms): 461 to 844 s each on 16 vCPUs (AMD EPYC).", "r²SCAN+rVV10 elastic constants in VASP, 6 runs (99 to 102 atoms): 643 to 1,066 s each on 16 vCPUs (AMD EPYC, Intel Xeon).", "HSE06 levels in VASP, 4 runs (99 to 102 atoms): 108 to 242 s each on 16 vCPUs (AMD EPYC, Intel Xeon).", "r²SCAN optical spectrum in VASP, 4 runs (99 to 102 atoms): 299 to 626 s each on 16 vCPUs (AMD EPYC, Intel Xeon)."]}